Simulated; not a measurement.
{"formula": "Tl2HfI2Br4", "space_group": "C2/m", "property": "effective masses", "method": {"name": "r²SCAN+rVV10 without spin–orbit coupling or phonons, as the bare bands' conductivity masses, averaged over each edge's carriers at 300 K", "program": "The DFT code and BoltzTraP2 26.3.1", "known_error": "Without spin–orbit coupling, masses in compounds of Tl, Pb, Bi, Po or At can be far off, and in our tests on two lead chalcogenides were about four times the measured ones or more."}, "notes": ["A carrier's mass is the harmonic mean over directions.", "The distance to the next band is the least at one k-point, among the states within 0.1 eV of the edge.", "Spin–orbit coupling on its heavy atoms can change the masses markedly.", "Coordinates of k are in the reciprocal axes of the conventional cell.", "The remaining notes are on the crystal's structure and ground state.", "The gap of a halide in r²SCAN+rVV10 is typically 25 to 35% too narrow, by our tests.", "With spin–orbit coupling a gap in r²SCAN+rVV10 is usually too narrow, so it needn't be nearer the real one than the gap without."], "structure": {"cell": {"a": 13.527, "b": 7.357, "c": 7.436, "beta": 123.75}, "sites": [["Tl", "4i", 0.2469, 0, 0.7918], ["Hf", "2a", 0, 0, 0], ["I", "4i", 0.25, 0, 0.3213], ["Br", "8j", 0.0311, 0.2478, 0.7875]], "relaxed_in": "r²SCAN+rVV10", "starting_structure": "a calculated one from the Alexandria database"}, "values": {"electron_mass_mₑ": 1.6, "electron_masses_by_direction_mₑ": {"at 6° from the normal to the bc plane": 1.0, "along b": 2.2, "at 6° from c": 2.5}, "electron_density_of_states_mass_mₑ": 2.7, "effective_density_of_conduction_states_at_300_K_per_cm3": 1.1e+20, "conduction_bottom_at": "Γ", "distance_to_the_next_conduction_band_eV": 0.0, "hole_mass_mₑ": 1.6, "hole_masses_by_direction_mₑ": {"at 15° from a": 1.1, "at 15° from the normal to the ab plane": 1.4, "along b": 3.7}, "hole_density_of_states_mass_mₑ": 4.7, "effective_density_of_valence_states_at_300_K_per_cm3": 2.5e+20, "valence_top_at": "near k = (0.24, 0.24, −0.26)", "distance_to_the_next_valence_band_eV": 0.1}, "ground_state": {"method": "r²SCAN+rVV10", "program": "dft", "energy_above_hull_meV_per_atom": 9, "magnetic_order": "none"}, "run_times": {"this_property": ["r²SCAN+rVV10 single point with band energies, 5 runs (9 atoms, 3×3×3 k-mesh): from 9 s (bands at 56 k-points) to 29 s (bands at 320 k-points) on 16 vCPUs, summing to 95 s.", "r²SCAN+rVV10 single point with band energies, 2 runs (9 atoms, 3×3×3 k-mesh): 8 s (bands at 1 k-point) and 17 s (bands at 31 k-points) on 4 vCPUs (Intel Xeon).", "BoltzTraP2, band interpolation and Boltzmann transport (9 atoms, 9 bands, 598 irreducible k-points): 33 s on 4 vCPUs (AMD EPYC).", "Together these used 29 vCPU-minutes."]}}